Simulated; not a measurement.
{"formula": "GaSnO(BO3)", "space_group": "Pnma", "property": "Seebeck coefficient against doping and temperature", "of": {"carriers": "holes"}, "method": {"name": "Boltzmann equation at a constant relaxation time, on HSE06's bands with spin–orbit coupling, as our own script fitted them to its levels and r²SCAN's", "program": "The DFT code and BoltzTraP2 26.3.1", "known_error": "In our only tests with gaps over 1 eV in r²SCAN, on three oxides and TiCoSb, whose gaps reach 2.2 eV, it fell short of all 14 measured coefficients, typically by a third."}, "notes": ["BoltzTraP2 interpolated the bands from 415 k-points that symmetry leaves distinct, and misses further points near the edges by about 1 meV.", "Each mass is that of one parabolic band with as many holes and the same conductivity or Seebeck coefficient.", "The values without an axis are for grains of all orientations side by side.", "While one sign of carrier conducts, the coefficient depends on how the relaxation time changes with energy, and not on its length. The second set of values has scattering in proportion to the density of states, which in doped crystals missed measurements by more, nearly always falling short, and sometimes had the wrong sign.", "The highest power factor is sought among the dopings of 10¹⁷ to 10²¹ per cm³ that give the coefficient the carriers' own sign, and leave the Fermi level within 0.5 eV of the gap.", "Doping only moves the Fermi level in the static crystal's bands, which is crude at 10²¹ per cm³. Phonon drag and polarons are left out, and whether the crystal can be so doped or so heated isn't calculated.", "The remaining notes are on the crystal's structure and ground state.", "The gap in r²SCAN is typically 20 to 30% too narrow, by our tests."], "values": {"net_doping_per_cm3": [1e+18, 1e+19, 1e+20, 1e+21], "seebeck_coefficient_microvolt_per_K": {"300 K": [576, 379, 190, 52], "600 K": [662, 464, 269, 99], "900 K": [711, 512, 316, 133]}, "seebeck_coefficient_with_scattering_by_density_of_states_microvolt_per_K": {"300 K": [532, 335, 154, 31], "600 K": [618, 421, 227, 63], "900 K": [664, 466, 270, 89]}, "seebeck_coefficient_by_axis_microvolt_per_K": {"a": {"300 K": [581, 383, 193, 51], "600 K": [664, 466, 270, 96], "900 K": [709, 511, 314, 128]}, "b": {"300 K": [586, 389, 199, 61], "600 K": [677, 479, 284, 116], "900 K": [733, 535, 338, 158]}, "c": {"300 K": [571, 374, 184, 48], "600 K": [654, 456, 261, 91], "900 K": [700, 502, 305, 120]}}, "conductivity_over_relaxation_time_1e18_per_ohm_m_s": {"300 K": [0.017, 0.17, 1.7, 16], "600 K": [0.017, 0.17, 1.7, 16], "900 K": [0.016, 0.16, 1.6, 15]}, "conductivity_over_relaxation_time_by_axis_1e18_per_ohm_m_s": {"a": {"300 K": [0.01, 0.1, 1.0, 11], "600 K": [0.01, 0.1, 1.0, 10], "900 K": [0.01, 0.1, 1.0, 9.4]}, "b": {"300 K": [0.011, 0.11, 1.2, 13], "600 K": [0.012, 0.12, 1.2, 13], "900 K": [0.013, 0.13, 1.3, 14]}, "c": {"300 K": [0.029, 0.29, 2.8, 25], "600 K": [0.027, 0.27, 2.7, 24], "900 K": [0.025, 0.25, 2.5, 22]}}, "fermi_level_below_the_valence_band_top_eV": {"300 K": [-0.11, -0.05, 0.02, 0.19], "600 K": [-0.27, -0.15, -0.02, 0.18], "900 K": [-0.45, -0.28, -0.09, 0.15]}, "conductivity_mass_in_electron_masses": {"300 K": [1.7, 1.7, 1.7, 1.7], "600 K": [1.7, 1.7, 1.7, 1.8], "900 K": [1.8, 1.8, 1.8, 1.9]}, "seebeck_mass_in_electron_masses": {"300 K": [1.9, 1.9, 1.9, 1.8], "600 K": [1.8, 1.8, 1.8, 1.8], "900 K": [1.8, 1.8, 1.8, 1.7]}, "highest_power_factor_over_relaxation_time_1e10_W_per_m_K2_s": {"300 K": 6.5, "600 K": 17, "900 K": 27}, "doping_at_that_power_factor_per_cm3": {"300 K": 2e+20, "600 K": 5e+20, "900 K": 7e+20}, "seebeck_coefficient_at_that_power_factor_microvolt_per_K": {"300 K": 137, "600 K": 143, "900 K": 155}, "gap_of_these_bands_eV": 3.94}, "structure": {"cell": {"a": 7.317, "b": 5.842, "c": 7.918}, "sites": [["Ga", "4a", 0, 0, 0], ["Sn", "4c", 0.0953, 0.25, 0.3589], ["B", "4c", 0.278, 0.25, 0.7699], ["O", "4c", 0.1655, 0.25, 0.908], ["O", "4c", 0.4018, 0.25, 0.3738], ["O", "8d", 0.1637, 0.5456, 0.2001]], "relaxed_in": "r²SCAN", "starting_structure": "a guess, made by putting other elements into another crystal's structure, and relaxing or resizing it with learned potentials"}, "ground_state": {"method": "r²SCAN", "program": "dft", "energy_above_hull_meV_per_atom": 0, "magnetic_order": "none"}, "notes_on_the_results": {"notes": ["The bands are r²SCAN's, corrected by a fit to HSE06's own levels at 38 k-points. Near the edges the fit misses a point that is left out of it by about 1 meV, on average.", "The bands have a gap of 3.94 eV, against a gap of 3.41 eV in r²SCAN with spin–orbit coupling.", "Within 0.3 eV of their top, the valence bands have maxima at Γ (one valley)."]}, "run_times": {"this_property": ["r²SCAN+SOC single point with band energies, 9 runs (28 atoms, 36 k-points): from 22 s (bands at 8 k-points) to 87 s (bands at 65 k-points) on 16 vCPUs (Intel Xeon), summing to 9.3 min.", "Gaussian-process model of a hybrid's correction to the bands, 3 runs: 2 to 3 s each on 4 vCPUs, summing to 7 s.", "HSE06+SOC single point with band energies, 5 runs (28 atoms, 3×3×3 k-mesh, bands at 6 k-points, light settings): 5.1 to 6.7 min each on 16 vCPUs (Intel Xeon), summing to 29 min.", "BoltzTraP2, band interpolation and Boltzmann transport (28 atoms, 8 bands, 415 irreducible k-points): 13 s on 4 vCPUs (Intel Xeon).", "BoltzTraP2, band interpolation and search for valleys (28 atoms, 8 bands, 415 irreducible k-points): 8 s on 4 vCPUs (Intel Xeon).", "Together these used 10 vCPU-hours."]}}